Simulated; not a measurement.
{"series": "dissociative adsorption, as the face changes (reaction: C₃H₈(g) → CH(CH₃)₂* + H*; crystal: 4H-SiC; cover of the other sites: H; site: an atom of a step's edge and a top atom bonded to it)", "what_changes": "the face", "about": "These values are gathered from the members' own records, and the series may have further members that aren't given here. A pair of members is compared in the methods that have both. The methods disagree on it if two put it in opposite orders, each by more than any stated margin, and it's otherwise too close to tell if one is within that margin. Signs are counted likewise. A percentage is null where the mean size is within the margin. Agreement between methods doesn't show that they're right.", "quantities": [{"quantity": "the barrier from the lowest earlier minimum on the surface to the saddle, in eV", "methods_and_checks": ["Plane-wave PAW DFT on slabs in the DFT code, with no zero-point terms. A learned potential proposed the structures, r²SCAN+rVV10 converged them, and any other method is a single point on those. This sort of step missed our check against measurements. Against 3 measured activation energies of hydrides' and HCl's sticking on Si(001) and Ge(001), with zero-point terms added and the lowest of our mechanisms for each, r²SCAN+rVV10 was off by 0.33 eV on average (98% of their mean size), and too low in each. On the same structures the error was 0.26 eV (77%) in HSE06-D3(BJ), 0.21 eV (62%) in rev-vdW-DF2, 0.19 eV (57%) in RPBE. An apparent activation energy of sticking is only a rough measure of the saddle's energy from the gas. RPBE has no dispersion term, so can put a state that dispersion binds, as it does a large adsorbed molecule, far too high. The methods' agreement is therefore also counted without it."], "members": [{"member": "(000-1) with bilayer steps, at an atom of a step's edge and a top atom bonded to it (bare Si and bare C)", "r²SCAN+rVV10": 1.54, "HSE06-D3(BJ)": 1.55, "rev-vdW-DF2": 1.53, "RPBE": 1.76, "ωB97M-V": 1.73}, {"member": "(0001) with bilayer steps, at an atom of a step's edge and a top atom bonded to it (bare C and bare Si)", "r²SCAN+rVV10": 1.16, "HSE06-D3(BJ)": 1.14, "rev-vdW-DF2": 1.17, "RPBE": 1.43, "ωB97M-V": 1.27}], "agreement": {"margin": 0.03, "all methods but RPBE": {"on_each_member's_sign": {"agree": 2, "disagree": 0}, "on_each_pair's_order": {"agree": 1, "disagree": 0}}, "all methods": {"on_each_member's_sign": {"agree": 2, "disagree": 0}, "on_each_pair's_order": {"agree": 1, "disagree": 0}}, "HSE06-D3(BJ) against r²SCAN+rVV10": {"on_each_member's_sign": {"agree": 2, "disagree": 0}, "on_each_pair's_order": {"agree": 1, "disagree": 0}, "mean_difference": -0.005, "mean_absolute_difference_as_percent_of_the_mean_size": 1.1, "mean_absolute_difference_in_changes_between_members_as_percent_of_their_mean_size": 7.9}, "rev-vdW-DF2 against r²SCAN+rVV10": {"on_each_member's_sign": {"agree": 2, "disagree": 0}, "on_each_pair's_order": {"agree": 1, "disagree": 0}, "mean_difference": 0.0, "mean_absolute_difference_as_percent_of_the_mean_size": 0.7, "mean_absolute_difference_in_changes_between_members_as_percent_of_their_mean_size": 5.3}, "ωB97M-V against r²SCAN+rVV10": {"on_each_member's_sign": {"agree": 2, "disagree": 0}, "on_each_pair's_order": {"agree": 1, "disagree": 0}, "mean_difference": 0.15, "mean_absolute_difference_as_percent_of_the_mean_size": 11.1, "mean_absolute_difference_in_changes_between_members_as_percent_of_their_mean_size": 21.1}, "RPBE against r²SCAN+rVV10": {"on_each_member's_sign": {"agree": 2, "disagree": 0}, "on_each_pair's_order": {"agree": 1, "disagree": 0}, "mean_difference": 0.245, "mean_absolute_difference_as_percent_of_the_mean_size": 18.1, "mean_absolute_difference_in_changes_between_members_as_percent_of_their_mean_size": 13.2}}}, {"quantity": "the largest rise on the whole way from the reactants to the products, any desorption included, in eV", "methods_and_checks": ["Plane-wave PAW DFT on slabs in the DFT code, with no zero-point terms. A learned potential proposed the structures, r²SCAN+rVV10 converged them, and any other method is a single point on those. This sort of step missed our check against measurements. Against 3 measured activation energies of hydrides' and HCl's sticking on Si(001) and Ge(001), with zero-point terms added and the lowest of our mechanisms for each, r²SCAN+rVV10 was off by 0.33 eV on average (98% of their mean size), and too low in each. On the same structures the error was 0.26 eV (77%) in HSE06-D3(BJ), 0.21 eV (62%) in rev-vdW-DF2, 0.19 eV (57%) in RPBE. An apparent activation energy of sticking is only a rough measure of the saddle's energy from the gas. RPBE has no dispersion term, so can put a state that dispersion binds, as it does a large adsorbed molecule, far too high. The methods' agreement is therefore also counted without it."], "members": [{"member": "(000-1) with bilayer steps, at an atom of a step's edge and a top atom bonded to it (bare Si and bare C)", "r²SCAN+rVV10": 1.54, "HSE06-D3(BJ)": 1.55, "rev-vdW-DF2": 1.53, "RPBE": 2.0, "ωB97M-V": 1.73}, {"member": "(0001) with bilayer steps, at an atom of a step's edge and a top atom bonded to it (bare C and bare Si)", "r²SCAN+rVV10": 1.16, "HSE06-D3(BJ)": 1.14, "rev-vdW-DF2": 1.17, "RPBE": 1.6, "ωB97M-V": 1.27}], "agreement": {"margin": 0.03, "all methods but RPBE": {"on_each_member's_sign": {"agree": 2, "disagree": 0}, "on_each_pair's_order": {"agree": 1, "disagree": 0}}, "all methods": {"on_each_member's_sign": {"agree": 2, "disagree": 0}, "on_each_pair's_order": {"agree": 1, "disagree": 0}}, "HSE06-D3(BJ) against r²SCAN+rVV10": {"on_each_member's_sign": {"agree": 2, "disagree": 0}, "on_each_pair's_order": {"agree": 1, "disagree": 0}, "mean_difference": -0.005, "mean_absolute_difference_as_percent_of_the_mean_size": 1.1, "mean_absolute_difference_in_changes_between_members_as_percent_of_their_mean_size": 7.9}, "rev-vdW-DF2 against r²SCAN+rVV10": {"on_each_member's_sign": {"agree": 2, "disagree": 0}, "on_each_pair's_order": {"agree": 1, "disagree": 0}, "mean_difference": 0.0, "mean_absolute_difference_as_percent_of_the_mean_size": 0.7, "mean_absolute_difference_in_changes_between_members_as_percent_of_their_mean_size": 5.3}, "ωB97M-V against r²SCAN+rVV10": {"on_each_member's_sign": {"agree": 2, "disagree": 0}, "on_each_pair's_order": {"agree": 1, "disagree": 0}, "mean_difference": 0.15, "mean_absolute_difference_as_percent_of_the_mean_size": 11.1, "mean_absolute_difference_in_changes_between_members_as_percent_of_their_mean_size": 21.1}, "RPBE against r²SCAN+rVV10": {"on_each_member's_sign": {"agree": 2, "disagree": 0}, "on_each_pair's_order": {"agree": 1, "disagree": 0}, "mean_difference": 0.45, "mean_absolute_difference_as_percent_of_the_mean_size": 33.3, "mean_absolute_difference_in_changes_between_members_as_percent_of_their_mean_size": 5.3}}}, {"quantity": "the saddle's energy from the gas, in eV", "methods_and_checks": ["Plane-wave PAW DFT on slabs in the DFT code, with no zero-point terms. A learned potential proposed the structures, r²SCAN+rVV10 converged them, and any other method is a single point on those. This sort of step missed our check against measurements. Against 3 measured activation energies of hydrides' and HCl's sticking on Si(001) and Ge(001), with zero-point terms added and the lowest of our mechanisms for each, r²SCAN+rVV10 was off by 0.33 eV on average (98% of their mean size), and too low in each. On the same structures the error was 0.26 eV (77%) in HSE06-D3(BJ), 0.21 eV (62%) in rev-vdW-DF2, 0.19 eV (57%) in RPBE. An apparent activation energy of sticking is only a rough measure of the saddle's energy from the gas. RPBE has no dispersion term, so can put a state that dispersion binds, as it does a large adsorbed molecule, far too high. The methods' agreement is therefore also counted without it."], "members": [{"member": "(000-1) with bilayer steps, at an atom of a step's edge and a top atom bonded to it (bare Si and bare C)", "r²SCAN+rVV10": 1.16, "HSE06-D3(BJ)": 1.09, "rev-vdW-DF2": 1.16, "RPBE": 2.0, "ωB97M-V": 1.27}, {"member": "(0001) with bilayer steps, at an atom of a step's edge and a top atom bonded to it (bare C and bare Si)", "r²SCAN+rVV10": 0.73, "HSE06-D3(BJ)": 0.66, "rev-vdW-DF2": 0.79, "RPBE": 1.6, "ωB97M-V": 0.82}], "agreement": {"margin": 0.03, "all methods but RPBE": {"on_each_member's_sign": {"agree": 2, "disagree": 0}, "on_each_pair's_order": {"agree": 1, "disagree": 0}}, "all methods": {"on_each_member's_sign": {"agree": 2, "disagree": 0}, "on_each_pair's_order": {"agree": 1, "disagree": 0}}, "HSE06-D3(BJ) against r²SCAN+rVV10": {"on_each_member's_sign": {"agree": 2, "disagree": 0}, "on_each_pair's_order": {"agree": 1, "disagree": 0}, "mean_difference": -0.07, "mean_absolute_difference_as_percent_of_the_mean_size": 7.4, "mean_absolute_difference_in_changes_between_members_as_percent_of_their_mean_size": 0.0}, "rev-vdW-DF2 against r²SCAN+rVV10": {"on_each_member's_sign": {"agree": 2, "disagree": 0}, "on_each_pair's_order": {"agree": 1, "disagree": 0}, "mean_difference": 0.03, "mean_absolute_difference_as_percent_of_the_mean_size": 3.2, "mean_absolute_difference_in_changes_between_members_as_percent_of_their_mean_size": 14.0}, "ωB97M-V against r²SCAN+rVV10": {"on_each_member's_sign": {"agree": 2, "disagree": 0}, "on_each_pair's_order": {"agree": 1, "disagree": 0}, "mean_difference": 0.1, "mean_absolute_difference_as_percent_of_the_mean_size": 10.6, "mean_absolute_difference_in_changes_between_members_as_percent_of_their_mean_size": 4.7}, "RPBE against r²SCAN+rVV10": {"on_each_member's_sign": {"agree": 2, "disagree": 0}, "on_each_pair's_order": {"agree": 1, "disagree": 0}, "mean_difference": 0.855, "mean_absolute_difference_as_percent_of_the_mean_size": 90.5, "mean_absolute_difference_in_changes_between_members_as_percent_of_their_mean_size": 7.0}}}, {"quantity": "the adsorption energy, in eV", "methods_and_checks": ["Plane-wave PAW DFT on slabs in the DFT code, with no zero-point terms. A learned potential proposed the structures, r²SCAN+rVV10 converged them, and any other method is a single point on those. This sort of step missed our check against measurements. Against 3 measured activation energies of hydrides' and HCl's sticking on Si(001) and Ge(001), with zero-point terms added and the lowest of our mechanisms for each, r²SCAN+rVV10 was off by 0.33 eV on average (98% of their mean size), and too low in each. On the same structures the error was 0.26 eV (77%) in HSE06-D3(BJ), 0.21 eV (62%) in rev-vdW-DF2, 0.19 eV (57%) in RPBE. An apparent activation energy of sticking is only a rough measure of the saddle's energy from the gas. RPBE has no dispersion term, so can put a state that dispersion binds, as it does a large adsorbed molecule, far too high. The methods' agreement is therefore also counted without it."], "members": [{"member": "(000-1) with bilayer steps, at an atom of a step's edge and a top atom bonded to it (bare Si and bare C)", "r²SCAN+rVV10": -0.38, "HSE06-D3(BJ)": -0.46, "rev-vdW-DF2": -0.37, "RPBE": 0.24, "ωB97M-V": -0.45}, {"member": "(0001) with bilayer steps, at an atom of a step's edge and a top atom bonded to it (bare C and bare Si)", "r²SCAN+rVV10": -0.42, "HSE06-D3(BJ)": -0.48, "rev-vdW-DF2": -0.39, "RPBE": 0.16, "ωB97M-V": -0.45}], "agreement": {"margin": 0.03, "all methods but RPBE": {"on_each_member's_sign": {"agree": 2, "disagree": 0}, "on_each_pair's_order": {"agree": 0, "disagree": 0, "too_close_to_tell": 1}}, "all methods": {"on_each_member's_sign": {"agree": 0, "disagree": 2}, "on_each_pair's_order": {"agree": 0, "disagree": 0, "too_close_to_tell": 1}}, "HSE06-D3(BJ) against r²SCAN+rVV10": {"on_each_member's_sign": {"agree": 2, "disagree": 0}, "on_each_pair's_order": {"agree": 0, "disagree": 0, "too_close_to_tell": 1}, "mean_difference": -0.07, "mean_absolute_difference_as_percent_of_the_mean_size": 17.5, "mean_absolute_difference_in_changes_between_members_as_percent_of_their_mean_size": 50.0}, "rev-vdW-DF2 against r²SCAN+rVV10": {"on_each_member's_sign": {"agree": 2, "disagree": 0}, "on_each_pair's_order": {"agree": 0, "disagree": 0, "too_close_to_tell": 1}, "mean_difference": 0.02, "mean_absolute_difference_as_percent_of_the_mean_size": 5.0, "mean_absolute_difference_in_changes_between_members_as_percent_of_their_mean_size": 50.0}, "ωB97M-V against r²SCAN+rVV10": {"on_each_member's_sign": {"agree": 2, "disagree": 0}, "on_each_pair's_order": {"agree": 0, "disagree": 0, "too_close_to_tell": 1}, "mean_difference": -0.05, "mean_absolute_difference_as_percent_of_the_mean_size": 12.5, "mean_absolute_difference_in_changes_between_members_as_percent_of_their_mean_size": 100.0}, "RPBE against r²SCAN+rVV10": {"on_each_member's_sign": {"agree": 0, "disagree": 2}, "on_each_pair's_order": {"agree": 1, "disagree": 0}, "mean_difference": 0.6, "mean_absolute_difference_as_percent_of_the_mean_size": 150.0, "mean_absolute_difference_in_changes_between_members_as_percent_of_their_mean_size": 100.0}}}, {"quantity": "the reaction energy, in eV", "methods_and_checks": ["Plane-wave PAW DFT on slabs in the DFT code, with no zero-point terms. A learned potential proposed the structures, r²SCAN+rVV10 converged them, and any other method is a single point on those. This sort of step missed our check against measurements. Against 3 measured activation energies of hydrides' and HCl's sticking on Si(001) and Ge(001), with zero-point terms added and the lowest of our mechanisms for each, r²SCAN+rVV10 was off by 0.33 eV on average (98% of their mean size), and too low in each. On the same structures the error was 0.26 eV (77%) in HSE06-D3(BJ), 0.21 eV (62%) in rev-vdW-DF2, 0.19 eV (57%) in RPBE. An apparent activation energy of sticking is only a rough measure of the saddle's energy from the gas. RPBE has no dispersion term, so can put a state that dispersion binds, as it does a large adsorbed molecule, far too high. The methods' agreement is therefore also counted without it."], "members": [{"member": "(000-1) with bilayer steps, at an atom of a step's edge and a top atom bonded to it (bare Si and bare C)", "r²SCAN+rVV10": -2.24, "HSE06-D3(BJ)": -2.38, "rev-vdW-DF2": -2.11, "RPBE": -1.13, "ωB97M-V": -2.43}, {"member": "(0001) with bilayer steps, at an atom of a step's edge and a top atom bonded to it (bare C and bare Si)", "r²SCAN+rVV10": -2.71, "HSE06-D3(BJ)": -2.83, "rev-vdW-DF2": -2.57, "RPBE": -1.75, "ωB97M-V": -2.87}], "agreement": {"margin": 0.03, "all methods but RPBE": {"on_each_member's_sign": {"agree": 2, "disagree": 0}, "on_each_pair's_order": {"agree": 1, "disagree": 0}}, "all methods": {"on_each_member's_sign": {"agree": 2, "disagree": 0}, "on_each_pair's_order": {"agree": 1, "disagree": 0}}, "HSE06-D3(BJ) against r²SCAN+rVV10": {"on_each_member's_sign": {"agree": 2, "disagree": 0}, "on_each_pair's_order": {"agree": 1, "disagree": 0}, "mean_difference": -0.13, "mean_absolute_difference_as_percent_of_the_mean_size": 5.3, "mean_absolute_difference_in_changes_between_members_as_percent_of_their_mean_size": 4.3}, "rev-vdW-DF2 against r²SCAN+rVV10": {"on_each_member's_sign": {"agree": 2, "disagree": 0}, "on_each_pair's_order": {"agree": 1, "disagree": 0}, "mean_difference": 0.135, "mean_absolute_difference_as_percent_of_the_mean_size": 5.5, "mean_absolute_difference_in_changes_between_members_as_percent_of_their_mean_size": 2.1}, "ωB97M-V against r²SCAN+rVV10": {"on_each_member's_sign": {"agree": 2, "disagree": 0}, "on_each_pair's_order": {"agree": 1, "disagree": 0}, "mean_difference": -0.175, "mean_absolute_difference_as_percent_of_the_mean_size": 7.1, "mean_absolute_difference_in_changes_between_members_as_percent_of_their_mean_size": 6.4}, "RPBE against r²SCAN+rVV10": {"on_each_member's_sign": {"agree": 2, "disagree": 0}, "on_each_pair's_order": {"agree": 1, "disagree": 0}, "mean_difference": 1.04, "mean_absolute_difference_as_percent_of_the_mean_size": 41.8, "mean_absolute_difference_in_changes_between_members_as_percent_of_their_mean_size": 31.9}}}]}